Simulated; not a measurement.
{"formula": "Ca2In2O5", "space_group": "Pnma", "property": "infrared spectrum", "method": {"name": "r²SCAN, from the harmonic vibrations at Γ and the Born charges", "program": "dft", "known_error": "In our tests of r²SCAN on 200 measured infrared and Raman lines of 41 crystals, half of the frequencies were within 1.6% and nine in ten within 7%, soft ones worst, but no intensity was compared with a measurement."}, "notes": ["By symmetry, the optical modes are 13Ag + 11B1g + 13B2g + 11B3g, seen in Raman spectra alone; 15B1u + 13B2u + 15B3u, seen in infrared spectra alone; and 14Au, seen in neither.", "Only a few kinds of bond are examined in naming a mode's motion, so it may also stretch others.", "The lines are at their harmonic, transverse frequencies. Stability away from Γ wasn't calculated. Intensities are areas, averaged over directions and for a mole of the formula as it's written. A relative one has the largest as 100, and is null where symmetry forbids the line. Brackets give the direction of the field that is absorbed. Only the main shares of the kinetic energy are given.", "The remaining notes are on the crystal's structure and ground state.", "The gap of an oxide of Zn, Cd, In or tetravalent Sn in r²SCAN is often half the real one."], "caution": "The crystal's structure or ground state is in some doubt; see the notes after the results.", "values": {"infrared_active_lines": 43, "strongest_line_cm-1": 307, "its_intensity_km_per_mol": 1142, "total_intensity_km_per_mol": 5832, "highest_polar_longitudinal_frequency_cm-1": 646, "lines": [{"frequency_cm-1": 54, "symmetry": "B2u (∥ b)", "relative_intensity": 1, "raman_active": false, "kinetic_energy": "In 53%, O 24%, Ca 23%"}, {"frequency_cm-1": 66, "symmetry": "Au", "relative_intensity": null, "raman_active": false, "kinetic_energy": "In 58%, O 22%, Ca 20%"}, {"frequency_cm-1": 74, "symmetry": "B2g", "relative_intensity": null, "raman_active": true, "kinetic_energy": "In 69%, Ca 17%"}, {"frequency_cm-1": 76, "symmetry": "Ag", "relative_intensity": null, "raman_active": true, "kinetic_energy": "In 78%"}, {"frequency_cm-1": 83, "symmetry": "B3u (∥ a)", "relative_intensity": 4, "raman_active": false, "kinetic_energy": "In 59%, Ca 25%, O 16%"}, {"frequency_cm-1": 102, "symmetry": "B3u (∥ a)", "relative_intensity": 0, "raman_active": false, "kinetic_energy": "In 76%, O 16%"}, {"frequency_cm-1": 106, "symmetry": "Ag", "relative_intensity": null, "raman_active": true, "kinetic_energy": "In 60%, Ca 20%, O 19%"}, {"frequency_cm-1": 107, "symmetry": "Au", "relative_intensity": null, "raman_active": false, "kinetic_energy": "In 91%"}, {"frequency_cm-1": 107, "symmetry": "B1u (∥ c)", "relative_intensity": 1, "raman_active": false, "kinetic_energy": "In 64%, Ca 22%"}, {"frequency_cm-1": 109, "symmetry": "B1g", "relative_intensity": null, "raman_active": true, "kinetic_energy": "In 71%, O 23%"}, {"frequency_cm-1": 116, "symmetry": "B1u (∥ c)", "relative_intensity": 0, "raman_active": false, "kinetic_energy": "In 80%"}, {"frequency_cm-1": 118, "symmetry": "B3u (∥ a)", "relative_intensity": 0, "raman_active": false, "kinetic_energy": "In 82%"}, {"frequency_cm-1": 125, "symmetry": "B2u (∥ b)", "relative_intensity": 0, "raman_active": false, "kinetic_energy": "In 54%, Ca 31%"}, {"frequency_cm-1": 134, "symmetry": "Au", "relative_intensity": null, "raman_active": false, "kinetic_energy": "Ca 59%, In 24%, O 17%"}, {"frequency_cm-1": 137, "symmetry": "B3g", "relative_intensity": null, "raman_active": true, "kinetic_energy": "In 78%"}, {"frequency_cm-1": 141, "symmetry": "B2g", "relative_intensity": null, "raman_active": true, "kinetic_energy": "In 71%, Ca 20%"}, {"frequency_cm-1": 148, "symmetry": "B1u (∥ c)", "relative_intensity": 0, "raman_active": false, "kinetic_energy": "In 89%"}, {"frequency_cm-1": 151, "symmetry": "Au", "relative_intensity": null, "raman_active": false, "kinetic_energy": "Ca 58%, In 31%"}, {"frequency_cm-1": 162, "symmetry": "B1g", "relative_intensity": null, "raman_active": true, "kinetic_energy": "Ca 79%, O 20%"}, {"frequency_cm-1": 165, "symmetry": "B2u (∥ b)", "relative_intensity": 3, "raman_active": false, "kinetic_energy": "In 68%, Ca 19%"}, {"frequency_cm-1": 171, "symmetry": "B3u (∥ a)", "relative_intensity": 0, "raman_active": false, "kinetic_energy": "In 64%, Ca 23%"}, {"frequency_cm-1": 176, "symmetry": "Ag", "relative_intensity": null, "raman_active": true, "kinetic_energy": "Ca 65%, In 19%, O 16%"}, {"frequency_cm-1": 177, "symmetry": "B3g", "relative_intensity": null, "raman_active": true, "kinetic_energy": "Ca 81%"}, {"frequency_cm-1": 180, "symmetry": "Au", "relative_intensity": null, "raman_active": false, "kinetic_energy": "In 74%, Ca 18%"}, {"frequency_cm-1": 182, "symmetry": "B2u (∥ b)", "relative_intensity": 0, "raman_active": false, "kinetic_energy": "Ca 54%, In 34%"}, {"frequency_cm-1": 184, "symmetry": "B1u (∥ c)", "relative_intensity": 0, "raman_active": false, "kinetic_energy": "Ca 66%, In 26%"}, {"frequency_cm-1": 193, "symmetry": "B1u (∥ c)", "relative_intensity": 2, "raman_active": false, "kinetic_energy": "In 65%, Ca 24%"}, {"frequency_cm-1": 193, "symmetry": "B1g", "relative_intensity": null, "raman_active": true, "kinetic_energy": "O 54%, Ca 43%"}, {"frequency_cm-1": 195, "symmetry": "B3u (∥ a)", "relative_intensity": 0, "raman_active": false, "kinetic_energy": "Ca 60%, In 31%"}, {"frequency_cm-1": 198, "symmetry": "B2g", "relative_intensity": null, "raman_active": true, "kinetic_energy": "Ca 70%, In 22%"}, {"frequency_cm-1": 204, "symmetry": "Ag", "relative_intensity": null, "raman_active": true, "kinetic_energy": "O 80%"}, {"frequency_cm-1": 209, "symmetry": "Au", "relative_intensity": null, "raman_active": false, "kinetic_energy": "Ca 37%, In 32%, O 31%"}, {"frequency_cm-1": 209, "symmetry": "B3g", "relative_intensity": null, "raman_active": true, "kinetic_energy": "Ca 76%, O 21%"}, {"frequency_cm-1": 211, "symmetry": "B1u (∥ c)", "relative_intensity": 22, "raman_active": false, "kinetic_energy": "Ca 44%, O 37%, In 19%"}, {"frequency_cm-1": 216, "symmetry": "B2u (∥ b)", "relative_intensity": 4, "raman_active": false, "kinetic_energy": "Ca 53%, In 32%, O 15%"}, {"frequency_cm-1": 221, "symmetry": "B1g", "relative_intensity": null, "raman_active": true, "kinetic_energy": "Ca 57%, O 35%"}, {"frequency_cm-1": 224, "symmetry": "Au", "relative_intensity": null, "raman_active": false, "kinetic_energy": "O 55%, In 26%, Ca 19%"}, {"frequency_cm-1": 233, "symmetry": "B3g", "relative_intensity": null, "raman_active": true, "kinetic_energy": "Ca 66%, O 33%"}, {"frequency_cm-1": 233, "symmetry": "B3u (∥ a)", "relative_intensity": 0, "raman_active": false, "kinetic_energy": "Ca 53%, In 38%"}, {"frequency_cm-1": 234, "symmetry": "B1u (∥ c)", "relative_intensity": 5, "raman_active": false, "kinetic_energy": "O 48%, In 28%, Ca 24%"}, {"frequency_cm-1": 235, "symmetry": "B2g", "relative_intensity": null, "raman_active": true, "kinetic_energy": "O 71%, Ca 26%"}, {"frequency_cm-1": 240, "symmetry": "B2u (∥ b)", "relative_intensity": 37, "raman_active": false, "kinetic_energy": "O 60%, In 32%"}, {"frequency_cm-1": 247, "symmetry": "B3g", "relative_intensity": null, "raman_active": true, "kinetic_energy": "O 60%, Ca 40%"}, {"frequency_cm-1": 249, "symmetry": "Ag", "relative_intensity": null, "raman_active": true, "kinetic_energy": "Ca 64%, O 34%"}, {"frequency_cm-1": 251, "symmetry": "B2g", "relative_intensity": null, "raman_active": true, "kinetic_energy": "Ca 84%"}, {"frequency_cm-1": 254, "symmetry": "B1g", "relative_intensity": null, "raman_active": true, "kinetic_energy": "Ca 62%, O 37%"}, {"frequency_cm-1": 260, "symmetry": "B2g", "relative_intensity": null, "raman_active": true, "kinetic_energy": "Ca 67%, O 28%"}, {"frequency_cm-1": 262, "symmetry": "Ag", "relative_intensity": null, "raman_active": true, "kinetic_energy": "Ca 75%"}, {"frequency_cm-1": 263, "symmetry": "B3u (∥ a)", "relative_intensity": 0, "raman_active": false, "kinetic_energy": "O 50%, In 28%, Ca 22%"}, {"frequency_cm-1": 280, "symmetry": "B2u (∥ b)", "relative_intensity": 27, "raman_active": false, "kinetic_energy": "O 58%, Ca 25%, In 17%"}, {"frequency_cm-1": 287, "symmetry": "B3g", "relative_intensity": null, "raman_active": true, "kinetic_energy": "O 96%", "motion": "stretches In–O"}, {"frequency_cm-1": 290, "symmetry": "B1g", "relative_intensity": null, "raman_active": true, "kinetic_energy": "O 86%"}, {"frequency_cm-1": 294, "symmetry": "Au", "relative_intensity": null, "raman_active": false, "kinetic_energy": "Ca 44%, O 34%, In 22%"}, {"frequency_cm-1": 301, "symmetry": "B1u (∥ c)", "relative_intensity": 0, "raman_active": false, "kinetic_energy": "Ca 47%, O 33%, In 20%"}, {"frequency_cm-1": 304, "symmetry": "B2u (∥ b)", "relative_intensity": 4, "raman_active": false, "kinetic_energy": "Ca 40%, O 36%, In 25%"}, {"frequency_cm-1": 307, "symmetry": "B3u (∥ a)", "relative_intensity": 100, "raman_active": false, "kinetic_energy": "O 76%, Ca 16%"}, {"frequency_cm-1": 309, "symmetry": "Ag", "relative_intensity": null, "raman_active": true, "kinetic_energy": "O 78%, Ca 19%"}, {"frequency_cm-1": 317, "symmetry": "Au", "relative_intensity": null, "raman_active": false, "kinetic_energy": "O 66%, In 22%", "motion": "stretches In–O"}, {"frequency_cm-1": 318, "symmetry": "B2g", "relative_intensity": null, "raman_active": true, "kinetic_energy": "O 89%"}, {"frequency_cm-1": 320, "symmetry": "B3u (∥ a)", "relative_intensity": 0, "raman_active": false, "kinetic_energy": "Ca 45%, O 38%, In 17%"}, {"frequency_cm-1": 331, "symmetry": "Au", "relative_intensity": null, "raman_active": false, "kinetic_energy": "O 79%, Ca 17%"}, {"frequency_cm-1": 338, "symmetry": "Ag", "relative_intensity": null, "raman_active": true, "kinetic_energy": "O 91%"}, {"frequency_cm-1": 339, "symmetry": "B3u (∥ a)", "relative_intensity": 7, "raman_active": false, "kinetic_energy": "O 85%"}, {"frequency_cm-1": 340, "symmetry": "B1u (∥ c)", "relative_intensity": 56, "raman_active": false, "kinetic_energy": "O 70%, In 16%", "motion": "stretches In–O"}, {"frequency_cm-1": 341, "symmetry": "B3g", "relative_intensity": null, "raman_active": true, "kinetic_energy": "O 85%"}, {"frequency_cm-1": 345, "symmetry": "B1u (∥ c)", "relative_intensity": 41, "raman_active": false, "kinetic_energy": "O 76%"}, {"frequency_cm-1": 345, "symmetry": "B1g", "relative_intensity": null, "raman_active": true, "kinetic_energy": "O 80%, Ca 17%"}, {"frequency_cm-1": 347, "symmetry": "B2u (∥ b)", "relative_intensity": 38, "raman_active": false, "kinetic_energy": "O 81%, Ca 16%"}, {"frequency_cm-1": 351, "symmetry": "Ag", "relative_intensity": null, "raman_active": true, "kinetic_energy": "O 71%, Ca 24%"}, {"frequency_cm-1": 356, "symmetry": "B2g", "relative_intensity": null, "raman_active": true, "kinetic_energy": "O 87%"}, {"frequency_cm-1": 357, "symmetry": "Au", "relative_intensity": null, "raman_active": false, "kinetic_energy": "O 89%"}, {"frequency_cm-1": 361, "symmetry": "B2u (∥ b)", "relative_intensity": 4, "raman_active": false, "kinetic_energy": "O 89%"}, {"frequency_cm-1": 361, "symmetry": "B1u (∥ c)", "relative_intensity": 2, "raman_active": false, "kinetic_energy": "O 86%"}, {"frequency_cm-1": 366, "symmetry": "B1g", "relative_intensity": null, "raman_active": true, "kinetic_energy": "O 90%"}, {"frequency_cm-1": 384, "symmetry": "B3g", "relative_intensity": null, "raman_active": true, "kinetic_energy": "O 92%"}, {"frequency_cm-1": 387, "symmetry": "B3u (∥ a)", "relative_intensity": 15, "raman_active": false, "kinetic_energy": "O 91%"}, {"frequency_cm-1": 389, "symmetry": "Ag", "relative_intensity": null, "raman_active": true, "kinetic_energy": "O 94%"}, {"frequency_cm-1": 397, "symmetry": "Au", "relative_intensity": null, "raman_active": false, "kinetic_energy": "O 94%"}, {"frequency_cm-1": 401, "symmetry": "B2g", "relative_intensity": null, "raman_active": true, "kinetic_energy": "O 95%"}, {"frequency_cm-1": 406, "symmetry": "B1g", "relative_intensity": null, "raman_active": true, "kinetic_energy": "O 91%", "motion": "stretches In–O"}, {"frequency_cm-1": 413, "symmetry": "Ag", "relative_intensity": null, "raman_active": true, "kinetic_energy": "O 99%", "motion": "stretches In–O"}, {"frequency_cm-1": 418, "symmetry": "B1g", "relative_intensity": null, "raman_active": true, "kinetic_energy": "O 97%", "motion": "stretches In–O"}, {"frequency_cm-1": 420, "symmetry": "B1u (∥ c)", "relative_intensity": 0, "raman_active": false, "kinetic_energy": "O 95%"}, {"frequency_cm-1": 422, "symmetry": "B2u (∥ b)", "relative_intensity": 10, "raman_active": false, "kinetic_energy": "O 92%"}, {"frequency_cm-1": 446, "symmetry": "B3g", "relative_intensity": null, "raman_active": true, "kinetic_energy": "O 99%"}, {"frequency_cm-1": 450, "symmetry": "B2g", "relative_intensity": null, "raman_active": true, "kinetic_energy": "O 99%"}, {"frequency_cm-1": 467, "symmetry": "B3u (∥ a)", "relative_intensity": 4, "raman_active": false, "kinetic_energy": "O 81%"}, {"frequency_cm-1": 498, "symmetry": "B3u (∥ a)", "relative_intensity": 10, "raman_active": false, "kinetic_energy": "O 95%", "motion": "stretches In–O"}, {"frequency_cm-1": 498, "symmetry": "Ag", "relative_intensity": null, "raman_active": true, "kinetic_energy": "O 95%", "motion": "stretches In–O"}, {"frequency_cm-1": 525, "symmetry": "B2g", "relative_intensity": null, "raman_active": true, "kinetic_energy": "O 94%", "motion": "stretches In–O"}, {"frequency_cm-1": 530, "symmetry": "B2u (∥ b)", "relative_intensity": 0, "raman_active": false, "kinetic_energy": "O 94%", "motion": "stretches In–O"}, {"frequency_cm-1": 531, "symmetry": "B3u (∥ a)", "relative_intensity": 29, "raman_active": false, "kinetic_energy": "O 94%", "motion": "stretches In–O"}, {"frequency_cm-1": 534, "symmetry": "B1u (∥ c)", "relative_intensity": 27, "raman_active": false, "kinetic_energy": "O 93%", "motion": "stretches In–O"}, {"frequency_cm-1": 540, "symmetry": "B3g", "relative_intensity": null, "raman_active": true, "kinetic_energy": "O 93%", "motion": "stretches In–O"}, {"frequency_cm-1": 543, "symmetry": "Au", "relative_intensity": null, "raman_active": false, "kinetic_energy": "O 92%", "motion": "stretches In–O"}, {"frequency_cm-1": 553, "symmetry": "B1u (∥ c)", "relative_intensity": 10, "raman_active": false, "kinetic_energy": "O 95%", "motion": "stretches In–O"}, {"frequency_cm-1": 575, "symmetry": "Au", "relative_intensity": null, "raman_active": false, "kinetic_energy": "O 94%", "motion": "stretches In–O"}, {"frequency_cm-1": 579, "symmetry": "B2u (∥ b)", "relative_intensity": 38, "raman_active": false, "kinetic_energy": "O 91%", "motion": "stretches In–O"}, {"frequency_cm-1": 594, "symmetry": "B2g", "relative_intensity": null, "raman_active": true, "kinetic_energy": "O 100%", "motion": "stretches In–O"}, {"frequency_cm-1": 612, "symmetry": "B1u (∥ c)", "relative_intensity": 0, "raman_active": false, "kinetic_energy": "O 99%", "motion": "stretches In–O"}, {"frequency_cm-1": 631, "symmetry": "Ag", "relative_intensity": null, "raman_active": true, "kinetic_energy": "O 95%", "motion": "stretches In–O"}, {"frequency_cm-1": 631, "symmetry": "B3g", "relative_intensity": null, "raman_active": true, "kinetic_energy": "O 98%", "motion": "stretches In–O"}, {"frequency_cm-1": 633, "symmetry": "B2g", "relative_intensity": null, "raman_active": true, "kinetic_energy": "O 99%", "motion": "stretches In–O"}, {"frequency_cm-1": 634, "symmetry": "B3u (∥ a)", "relative_intensity": 3, "raman_active": false, "kinetic_energy": "O 93%", "motion": "stretches In–O"}, {"frequency_cm-1": 644, "symmetry": "B1g", "relative_intensity": null, "raman_active": true, "kinetic_energy": "O 88%", "motion": "stretches In–O"}]}, "structure": {"cell": {"a": 5.847, "b": 15.05, "c": 5.807}, "sites": [["Ca", "8d", 0.0603, 0.1105, 0.4831], ["In", "4a", 0, 0, 0], ["In", "4c", 0.0748, 0.25, 0.9545], ["O", "4c", 0.4273, 0.25, 0.8801], ["O", "8d", 0.054, 0.6399, 0.8888], ["O", "8d", 0.1995, 0.5298, 0.3038]], "relaxed_in": "r²SCAN", "starting_structure": "a calculated one from the Materials Project"}, "ground_state": {"method": "r²SCAN", "program": "dft", "energy_above_hull_meV_per_atom": 70, "magnetic_order": "none"}, "notes_on_the_results": {"notes": ["The Born charges, as means over directions and each element's atoms, are 2.37 for Ca, 3.11 for In and −2.19 for O. A line's dipole needn't follow from the mean Born charges, since their principal values run from −2.70 to −1.79 for O.", "The remaining notes are on the crystal's structure and ground state.", "Learned potentials relaxed some other structures of this formula and put them higher, and DFT didn't calculate them, so one may still be lower."]}, "run_times": {"this_property": ["r²SCAN DFPT Γ-point phonons, permittivity and Born charges with their ground state (36 atoms, 32 k-points, further k-points of its own for the field's response): 11 s on one H100 GPU."]}}